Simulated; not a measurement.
{"formula": "Bi2CdGeO6", "space_group": "Pbcn", "property": "Bader charges", "method": {"name": "r²SCAN, with Bader's analysis of the density", "program": "our DFT code", "known_error": "In our tests on over 100 crystals, our DFT code's and VASP's mean charges of an element differed by 0.01 e in the median, and by about 0.3 e at most, in perchlorates, where our DFT code's match a calculation with all the electrons."}, "notes": ["Sites are numbered by element in the order of the structure's list, and are given only where an element's atoms differ by 0.05 e or more.", "A Bader charge is not an oxidation state: in a salt it's usually smaller, and in an alloy it also counts how the atoms share the space.", "Our own script averages the atoms' charges, and gives any maximum of the density on a bond between two like atoms of a non-metal or metalloid to those atoms.", "The values leave out spin–orbit coupling.", "The remaining notes are on the crystal's structure and ground state.", "The gap of an oxide of Zn, Cd, In or tetravalent Sn in r²SCAN is often half the real one.", "With spin–orbit coupling a gap in r²SCAN is usually too narrow, so it needn't be nearer the real one than the gap without."], "caution": "The crystal's structure or ground state is in some doubt; see the notes after the results.", "values": {"mean_charges_e": {"Bi": 1.94, "Cd": 1.34, "Ge": 2.44, "O": -1.28}, "charges_of_unlike_sites_e": {"O1": -1.31, "O2": -1.29, "O3": -1.23}, "mean_basin_volumes_Å3": {"Bi": 20.0, "Cd": 15.3, "Ge": 7.9, "O": 14.4}}, "structure": {"cell": {"a": 10.507, "b": 10.136, "c": 5.629}, "sites": [["Bi", "8d", 0.2416, 0.1094, 0.2113], ["Cd", "4c", 0, 0.3887, 0.25], ["Ge", "4c", 0, 0.8481, 0.25], ["O", "8d", 0.0732, 0.2492, 0.5314], ["O", "8d", 0.1227, 0.0529, 0.8699], ["O", "8d", 0.1474, 0.4713, 0.0094]], "relaxed_in": "r²SCAN", "starting_structure": "a calculated one from the Materials Project"}, "ground_state": {"method": "r²SCAN", "program": "our DFT code", "energy_above_hull_meV_per_atom": 0, "magnetic_order": "none"}, "notes_on_the_results": {"notes": ["The remaining notes are on the crystal's structure and ground state.", "The ground state's band edges weren't searched for again with spin–orbit coupling, so its gap with that may be too wide."]}, "run_times": {"this_property": ["Our DFT code, r²SCAN single point with Bader charges (40 atoms, 72 k-points): 41 s on 16 vCPUs (AMD EPYC)."]}}